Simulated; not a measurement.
{"formula": "KCrSnO4", "space_group": "Pm", "property": "magnetocrystalline anisotropy and orbital moments", "method": {"name": "r²SCAN with spin–orbit coupling, in the projected form, by second variation", "program": "dft", "known_error": "On insulators with first-row d³ or high-spin d⁵ ions in our tests, it missed the measured anisotropy by up to 0.35 meV per magnetic atom. On eight of those in the DFT code, second variation missed by up to 0.13 meV, which was half of that crystal's measured value, and gave the wrong sign for one with a tiny anisotropy. r²SCAN has no unique form for spins that can tilt. On 60 random magnets with small cells, in the DFT code but with older PAW data and coarser k-meshes, the spin–orbit part in its multicollinear form, which we trust less, differed from the projected form's by a median of 21%, and had the other sign for 6. In the projected form, second variation came within 10% of self-consistent runs for 56 of the 58 of those that had both."}, "notes": ["Spin–orbit coupling is added to the collinear state by second variation. In r²SCAN the spin moments within atomic spheres are Cr ±2.46 μB. This calculation leaves out the U, so its moments and gap differ from the ground state's. Without spin–orbit coupling, and on a rough k-mesh, the gap is about 2.7 eV.", "The anisotropy is for 0 K, and includes the dipolar energy. We haven't tested the orbital moments against measurements.", "The remaining notes are on the crystal's structure and ground state.", "In our tests on oxides, the gap in r²SCAN with a U missed measured ones by 0.5 eV on average, and was about as often too wide as too narrow.", "r²SCAN+U can choose the wrong magnetic order, or give one to a crystal that really has none."], "values": {"anisotropy_constant_MJ_per_m3": 0.093, "anisotropy_energy_meV_per_magnetic_atom": 0.06, "easy_axis": "[104]", "hard_axis": "[1 0 0.05]", "direction_is_clear_of_the_known_error": false, "orbital_moments_μB": {"spins along [104]": {"Cr": -0.026}, "spins along b": {"Cr": -0.022}}}, "structure": {"cell": {"a": 5.266, "b": 3.113, "c": 6.531, "beta": 104.96}, "sites": [["K", "1a", 0, 0, 0], ["Cr", "1a", 0.15, 0, 0.5098], ["Sn", "1b", 0.6435, 0.5, 0.4911], ["O", "1a", 0.5334, 0, 0.6635], ["O", "1a", 0.7725, 0, 0.3323], ["O", "1b", 0.035, 0.5, 0.6645], ["O", "1b", 0.2488, 0.5, 0.3427]], "relaxed_in": "r²SCAN+U (U = 1 eV on Cr)", "starting_structure": "a calculated one, made by putting other elements into a structure from the Materials Project or the Crystallography Open Database and relaxing it with the learned potential PET-OMat"}, "ground_state": {"method": "r²SCAN+U", "program": "dft", "energy_above_hull_meV_per_atom": 19, "magnetic_order": "antiferromagnetic"}, "notes_on_the_results": {"notes": ["In the calculated order, spins are parallel out to 3.11 Å, and opposed in all of the Cr–Cr pairs at 5.27 Å and in all at 6.12 Å. The real crystal's pattern can be another.", "The easiest direction comes out as [104]. Spins along b cost 0.060 meV per magnetic atom more, and along [1 0 0.05], the hardest, 0.103. The barrier between the first two is K = 0.093 MJ/m³. In our tests on insulators semilocal functionals have missed by as much as this K, so which direction is easiest is in some doubt.", "In meV per magnetic atom, the energy along b less that along [104] is made of +0.103 from spin–orbit coupling in second variation and −0.043 from the dipolar fields between the atoms (without a sample's shape). Half the change in each element's spin–orbit energy is K +0.000, Cr +0.102, Sn −0.002, O +0.003. That splits what two elements cause together equally between them, and would add up to the first part if second order were exact.", "Orbital moments are means over a site's atoms, projected on orthogonalised (Löwdin) atomic orbitals, in second variation, and positive where parallel to the atom's spin.", "The dipolar part is summed over the spin density of the run without spin–orbit coupling. It leaves out each atom's field on itself, taking an atom to be all the points that lie nearest to it. With touching spheres as the atoms, it would be −0.035 meV per magnetic atom, in place of −0.043.", "In its projected form, r²SCAN sees the spin density only along the direction that is being tested, so a tilt of the spins away from that direction has no exchange field.", "The finest k-mesh has 384 points, with a smearing of 0.05 eV. The directions are compared by their free energies at that smearing. The PAW data and the cutoff, of 594 eV, are the defaults of the DFT code."]}, "run_times": {"this_property": ["r²SCAN single point (14 atoms, 48 k-points, spin-polarised): 26 s on 4 vCPUs (Intel Xeon).", "NumPy and SciPy, dipolar sum over the spin density: 11 s on 4 vCPUs (Intel Xeon).", "r²SCAN single point with force-theorem magnetic anisotropy, continued from the converged state, 2 runs (14 atoms, 48 k-points, spin-polarised): 85 s and 5.7 min (384-point k-mesh for the non-self-consistent bands) on 4 vCPUs (Intel Xeon).", "Together these used 31 vCPU-minutes."]}}